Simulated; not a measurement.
{"formula": "Bi4Si3O12", "space_group": "I-43d", "property": "the elastic constants, and the bulk, shear and Young's moduli, in a hybrid", "method": {"name": "small strains in a hybrid, starting from the crystal as relaxed in r²SCAN0", "program": "dft", "run_in": "r²SCAN0", "as_run": ["The DFT code strained the relaxed crystal in r²SCAN0. Its stresses are corrected for a coarse k-mesh by runs of r²SCAN."], "in_general": "The crystal is strained slightly along each independent direction, in the hybrid that relaxed it and its own magnetic order. Each cell's atoms are relaxed on a coarse k-mesh, and r²SCAN's change of stress on a fine one corrects for that, except in a magnetic or correlated insulator, or where a strain nearly closes r²SCAN's gap. The moduli are Hill's means at 0 K. The DFT code relaxes the crystal and each strained cell's atoms, and gives the stresses. Our own scripts combine them and fit the constants."}, "notes": ["The DFT code strained the relaxed crystal in r²SCAN0. Its stresses are corrected for a coarse k-mesh by runs of r²SCAN."], "values": {"bulk_modulus_in_GPa": 65, "shear_modulus_in_GPa": 59, "Young's_modulus_in_GPa": 135}, "structure": {"cell": {"a": 10.271}, "sites": [["Bi", "16c", 0.0855, 0.0855, 0.0855], ["Si", "12a", 0.375, 0, 0.25], ["O", "48e", 0.0373, 0.1168, 0.6902]], "relaxed_in": "r²SCAN0", "starting_structure": "a measured one from the Crystallography Open Database"}, "notes_on_the_results": {"notes": ["Elastic constants in GPa (atoms relaxed under strains of about 1%): C₁₁ = 146, C₁₂ = 24.2, C₄₄ = 57.0.", "A polycrystal, by Hill's mean: bulk modulus 64.8 GPa, shear modulus 58.5 GPa, Young's modulus 135 GPa, Poisson's ratio 0.15.", "Held at the hybrid's lattice and not its own, and with its atoms relaxed, r²SCAN gives a bulk modulus of 70.9 GPa and a shear modulus of 57.0 GPa."]}, "run_times": {"this_calculation": ["r²SCAN relaxation in a fixed cell for the elastic constants, 3 runs (38 atoms, 32 k-points): from 29 s to 61 s (both of those: 6 steps) on 16 vCPUs, summing to 2.0 min.", "r²SCAN0 relaxation in a fixed cell for the elastic constants, 2 runs (38 atoms, 2×2×2 k-mesh, 4 steps): 49 to 66 s each on 16 vCPUs (Intel Xeon).", "r²SCAN single point for the elastic constants, 4 runs (38 atoms): from 31 s (2×2×2 k-mesh) to 88 s (32 k-points) on 4 vCPUs (Intel Xeon), summing to 3.9 min.", "Together these used 78 vCPU-minutes."]}}